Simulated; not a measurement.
{"formula": "Cd2TeS", "space_group": "P-4m2", "property": "effective masses", "method": {"name": "r²SCAN+rVV10 without spin–orbit coupling or phonons, as the bare bands' conductivity masses, averaged over each edge's carriers at 300 K", "program": "The DFT code and BoltzTraP2 26.3.1", "known_error": "In our tests against HSE06 with spin–orbit coupling, r²SCAN's mean masses were 8% off for the electrons of 12 semiconductors and 13% off for the holes of nine, which were mostly too light."}, "notes": ["A carrier's mass is the harmonic mean over directions.", "The distance to the next band is the least at one k-point, among the states within 0.1 eV of the edge.", "Spin–orbit coupling on its heavy atoms can change the masses markedly.", "Spin–orbit coupling splits a degenerate valence top, and can make the holes' density-of-states mass lighter.", "The remaining notes are on the crystal's structure and ground state.", "Without spin–orbit coupling, a narrow gap in r²SCAN+rVV10 of a compound of Sb, Te, Hg or Tl can be too wide as well as too narrow.", "With spin–orbit coupling a gap in r²SCAN+rVV10 is usually too narrow, so it needn't be nearer the real one than the gap without."], "caution": "The crystal's structure or ground state is in some doubt; see the notes after the results.", "values": {"electron_mass_mₑ": 0.12, "electron_masses_by_direction_mₑ": {"in the ab plane": 0.13, "along c": 0.12}, "electron_density_of_states_mass_mₑ": 0.12, "effective_density_of_conduction_states_at_300_K_per_cm3": 1e+18, "conduction_bottom_at": "Γ", "distance_to_the_next_conduction_band_eV": 2.34, "hole_mass_mₑ": 0.56, "hole_masses_by_direction_mₑ": {"in the ab plane": 0.47, "along c": 0.92}, "hole_density_of_states_mass_mₑ": 1.5, "effective_density_of_valence_states_at_300_K_per_cm3": 4.5e+19, "valence_top_at": "Γ", "distance_to_the_next_valence_band_eV": 0.0}, "structure": {"cell": {"a": 4.388, "c": 6.136}, "sites": [["Cd", "2g", 0, 0.5, 0.2806], ["Te", "1a", 0, 0, 0], ["S", "1c", 0.5, 0.5, 0.5]], "relaxed_in": "r²SCAN+rVV10", "starting_structure": "a calculated one from the Open Quantum Materials Database"}, "ground_state": {"method": "r²SCAN+rVV10", "program": "dft", "energy_above_hull_meV_per_atom": 39, "magnetic_order": "none"}, "notes_on_the_results": {"notes": ["Two bands meet at the valence top.", "The remaining notes are on the crystal's structure and ground state.", "Another structure of this formula, one from Alexandria in space group I-42d, lies 19 meV per atom below the crystal."]}, "run_times": {"this_property": ["r²SCAN+rVV10 single point with band energies, 4 runs (4 atoms, 245 k-points): from 10 s (bands at 60 k-points) to 21 s (bands at 248 k-points) on 4 vCPUs, summing to 55 s.", "r²SCAN+rVV10 single point with band energies, 2 runs (4 atoms, 245 k-points, bands at 320 k-points): 8 to 18 s each on 16 vCPUs.", "BoltzTraP2, band interpolation and Boltzmann transport (4 atoms, 4 bands, 702 irreducible k-points): 44 s on 4 vCPUs (AMD EPYC).", "Together these used 14 vCPU-minutes."]}}